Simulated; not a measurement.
{"step": "TiF4* + AlH2* → AlH2F* + TiF3*", "face": "Al₃Ti(110)", "about": "Part of a network of reactions for the thermal atomic layer deposition of Al3Ti on itself. The slab was cut from the crystal at rev-vdW-DF2's lattice (a = 3.833, c = 8.610 Å), and is 8.1 Å thick, with its lowest 57% of atoms held and Al outermost. In rev-vdW-DF2 it had the lowest surface energy of 23 endings of 9 low-index faces that aren't polar, each in its smallest cell, at chemical potentials midway between those of the film's equilibria with its two neighbouring solids. In rev-vdW-DF2's tests of this slab with Cl, CO and an adatom, a finer k-mesh than the energies' moved an energy of adsorption by up to 0.03 eV (1.9%), a wider cell (where the site was the same) by 0.007 eV (0.5%), and more held layers by 0.07 eV (4.5%), where the percentages are of those energies' mean size.", "method": "Plane-wave PAW DFT in our DFT code. rev-vdW-DF2 made the structures and vibrations, from starts that learned potentials proposed, and r²SCAN+rVV10, optB88-vdW and RPBE are single points on those structures. optB88-vdW is close kin to rev-vdW-DF2, so their agreement shows little, and RPBE has no dispersion, so it binds large fragments too weakly. A star marks what is adsorbed. Each fragment is alone in its cell on a clean face, where a film that grows is crowded and rough. Energies are electronic, with no zero-point energy unless they say so. The slab is Al66Ti18, with its lowest 48 atoms held, in a cell of 1.40 nm² by 25 Å, with a dipole correction. Its k-mesh is 2×2 shifted for structures and 3×3 shifted for energies, which are extrapolated from a Gaussian smearing of 0.2 eV. Each energy had a search for lower electronic states. rev-vdW-DF2's also tested for a magnet, and the other methods have spin only where it found one. Wavenumbers are with the slab held still, so by the reduced mass the stretch of a bond to one of its atoms is too low, by up to about half where that atom is much the lighter. Reactants and products are each at their lowest found, and apart, from runs that aren't among those timed here. For a metal complex that any cycle doses, a whole silane, H2, O2, O3 and N2O, that is only among the forms in which it lands from the gas. Atoms count as bonded within 1.22 times the sum of their covalent radii plus 0.1 Å, and hollows of different stacking aren't told apart.", "search": "The learned potential PET-MAD began 18 scans and 40 guesses with the bonds half made, and refined the lowest, which it also tried at 24 other places. Another learned potential climbed from 32 copies of the lowest tops. DFT tried 2 of the lowest paths, and a lower one may exist. Moves between sites and conformers are taken to be faster than the step. One calculator jumped between all these structures, which is the likely cause of any warning on its trajectory's energy.", "known_errors": ["Against 15 barriers of small molecules on Ru, Rh, Ir and NiAl, derived from measurements (three are those of functionals that match molecular beams, one of them RPBE), the mean absolute error was 0.41 eV (46% of the mean size) in rev-vdW-DF2, 0.50 (55%) in r²SCAN+rVV10, 0.35 (39%) in optB88-vdW and 0.16 (18%) in RPBE. On average rev-vdW-DF2 put the 7 from the gas 0.56 eV (77%) too low, the 5 splittings on the surface 0.29 eV (31%) too low and the 3 recombinations 0.28 eV (22%) too high. In rev-vdW-DF2, 29 differences between them of over 0.2 eV (0.87 on average) were 58% off, and 86% had the right sign. So rev-vdW-DF2 missed our pass mark (0.2 eV and 25%, with differences under 50% off and 85% right in sign). RPBE met it. Trends between faces are barely tested. No measured case had a halogen, a precursor or a large ligand, or was on Mo or a silicide.", "In all 26 whole reactions that were checked against tabulated enthalpies (of metal halides, carbonyls and RuO₄), all four methods put the way from the gaseous precursor to the film too far uphill, by a mean 1.6 to 1.9 eV a molecule (47% to 57% of the mean size). Their spread doesn't show this error, and how it's shared among the steps is unknown.", "A random 162 steps were searched again on PET-MAD alone, about three times as hard and from another seed. In rev-vdW-DF2 its top was over 0.1 eV lower (about 14% of a typical barrier) in 24, and that much higher in 11. Only 10 of the lower ones were converged saddles that lead to the products, and those were at most 0.5 eV lower.", "As a test of the program alone, VASP made r²SCAN+rVV10 single points on the same structures for 1099 steps of smaller fragments without spin. Its barriers differed from our DFT code's by a mean 0.004 eV (0.6% of their mean size), and by at most 0.03."], "outcome": "The top is a saddle that was converged on DFT's forces, with a negative curvature along its mode. DFT relaxations from its two sides gave the structures before and after it. Those could stop at 0.05 eV/Å, so either may be a shelf and no true minimum.", "top_above_the_reactants_eV": {"rev-vdW-DF2": 0.55, "r²SCAN+rVV10": 0.59, "optB88-vdW": 0.54, "RPBE": 0.54, "range": "0.05 eV, 9% of their mean size (0.05 eV without RPBE)"}, "reaction_energy_eV": {"rev-vdW-DF2": 0.43, "r²SCAN+rVV10": 0.35, "optB88-vdW": 0.41, "RPBE": 0.35, "range": "0.08 eV, 21% of their mean size (0.08 eV without RPBE)", "signs": "agree"}, "rates": {"about": "By transition-state theory, at kT/h over the highest in free energy of the top and the two sides, with no tunnelling, diffusion or count of equivalent paths. Where two fragments meet, a constant is per site, and is to be multiplied by both coverages. The adsorbate's atoms vibrate harmonically on a rigid slab, with imaginary modes and those under 50 cm⁻¹ raised to that, which understates the entropy of what is loosely bound.", "°C": [200, 300, 400], "forward": {"rev-vdW-DF2_zero_point_change_to_the_top_eV": 0.0, "rev-vdW-DF2_prefactor_over_the_top_at_300_°C_per_s": "6.0e+12", "log10_rate_constant_per_s": {"rev-vdW-DF2": [6.9, 7.9, 8.7], "r²SCAN+rVV10": [6.5, 7.6, 8.4], "optB88-vdW": [7.0, 8.0, 8.8], "RPBE": [7.1, 8.1, 8.8], "range": [0.6, 0.5, 0.4], "range_without_RPBE": [0.5, 0.4, 0.4]}}, "backward": {"rev-vdW-DF2_zero_point_change_to_the_top_eV": 0.0, "rev-vdW-DF2_prefactor_over_the_top_at_300_°C_per_s": "3.5e+12", "log10_rate_constant_per_s": {"rev-vdW-DF2": [11.2, 11.5, 11.6], "r²SCAN+rVV10": [9.9, 10.4, 10.7], "optB88-vdW": [11.2, 11.4, 11.6], "RPBE": [10.5, 10.9, 11.2], "range": [1.3, 1.1, 0.9], "range_without_RPBE": [1.3, 1.1, 0.9]}}}, "in_rev-vdW-DF2": {"apart": {"TiF4*": "Ti to 4 Al and 1 Ti; F to 1 Al (×4)", "AlH2*": "Al to 3 Al and 1 Ti; H to 1 Al", "AlH2F*": "Al to 4 Al and 1 Ti; F to 1 Al; H to 1 Al", "TiF3*": "Ti to 4 Al and 1 Ti; F to 1 Al (×3)"}, "along_the_path": {"before": {"eV_against_the_top_on_the_structures_mesh": -0.52, "parting_Ti1–F3_Å": 2.0, "forming_F3–Al6_Å": 3.26, "bonded": "Ti to 4 Al and 1 Ti; F to 1 Al (×4); Al to 3 Al and 1 Ti; H to 1 Al"}, "top": {"eV_against_the_top_on_the_structures_mesh": 0.0, "parting_Ti1–F3_Å": 2.91, "forming_F3–Al6_Å": 1.96, "bonded": "Ti to 4 Al and 1 Ti; F to 1 Al (×4); Al to 2 Al and 1 Ti; H to 1 Al"}, "after": {"eV_against_the_top_on_the_structures_mesh": 0.0, "parting_Ti1–F3_Å": 3.12, "forming_F3–Al6_Å": 1.92, "bonded": "Ti to 4 Al and 1 Ti; F to 1 Al (×4); Al to 2 Al and 1 Ti; H to 1 Al"}}, "at_the_top": {"bonds_to_the_slab_Å": {"Ti1–Ti(s)": [2.6], "Ti1–Al(s)": [2.83, 2.87, 2.87, 2.99], "F2–Al(s)": [1.9], "F3–Al(s)": [1.89], "F4–Al(s)": [1.93], "F5–Al(s)": [1.88], "Al6–Al(s)": [2.64, 2.72], "Al6–Ti(s)": [2.81], "H8–Al(s)": [1.73]}, "own_bonds_Å": {"Ti1–F2": 1.97, "Ti1–F4": 1.96, "Ti1–F5": 1.97, "F3–Al6": 1.96, "Al6–H7": 1.59, "Al6–H8": 1.81}, "bader_charge_e": -2.47, "bader_charges_e": {"Ti1": 1.22, "F2": -0.84, "F3": -0.96, "F4": -0.84, "F5": -0.84, "Al6": 1.34, "H7": -0.69, "H8": -0.85}, "work_function_eV": {"clean": 4.3, "with_it": 4.55}, "d_band_centre_of_the_bonded_atoms_when_clean_eV": 1.23, "largest_move_of_a_slab_atom_Å": 0.12, "wavenumbers_cm-1": "55 113 123 137 141 155 167 192 197 231 264 275 285 315 367 424 432 441 494 549 609 1093 1349 1854", "structure_Å": "Ti1 0.00 0.00 1.35; F2 -1.10 1.56 1.84; F3 1.54 2.43 1.77; F4 1.42 -1.26 1.83; F5 -1.26 -1.44 1.81; Al6 2.84 3.88 1.50; H7 2.85 4.61 2.91; H8 4.10 2.60 1.73; Ti(s) 0.09 0.05 -1.25; Al(s) -1.34 -2.14 0.06; Al(s) 1.43 2.20 -0.10; Al(s) 1.53 -2.07 0.09; Al(s) -1.32 2.21 0.08; Ti(s) 2.79 4.34 -1.27; Al(s) 4.24 2.17 0.06"}}, "doubts": ["Some of these results are doubtful; see the notes after them."], "notes_on_the_results": {"doubts": ["TiF3* has a moment in r²SCAN+rVV10 that differs from rev-vdW-DF2's by over 2 μB, so that energy may include the slab's own magnetism.", "On a rigid slab the saddle has no imaginary mode, so its lowest one is left out of the rates."]}, "run_times": ["a search for a fragment's poses with the learned potential PET-MAD (89 atoms): 712 s on 16 vCPUs (Intel Xeon).", "a search for a step's saddles with the learned potential PET-MAD (92 atoms): 1,289 s on 16 vCPUs (Intel Xeon).", "rev-vdW-DF2 search for a saddle and its ends in our DFT code, with the learned potential PET-MAD choosing the steps (92 atoms): 445 s on 16 vCPUs (AMD EPYC).", "rev-vdW-DF2 relaxation of a slab in our DFT code (84 atoms): 22 s on 16 vCPUs (AMD EPYC).", "rev-vdW-DF2 single point on a slab in our DFT code, with a search for lower electronic states, 3 runs (84 to 92 atoms): 16 to 228 s each on 16 vCPUs (AMD EPYC).", "r²SCAN+rVV10 single point on a slab in our DFT code, with a search for lower electronic states, 2 runs (84 to 92 atoms): 87 to 180 s each on 16 vCPUs (AMD EPYC, Intel Xeon).", "optB88-vdW single point on a slab in our DFT code, with a search for lower electronic states, 2 runs (84 to 92 atoms): 23 to 79 s each on 16 vCPUs (AMD EPYC, Intel Xeon).", "RPBE single point on a slab in our DFT code, with a search for lower electronic states, 2 runs (84 to 92 atoms): 21 to 34 s each on 16 vCPUs (AMD EPYC).", "searches for saddles and their ends with a learned potential, and not DFT (92 atoms): 7 s on one shared H100.", "rev-vdW-DF2 force constants of an adsorbate by finite differences in our DFT code, 2 runs (92 atoms): 221 to 243 s each on 16 vCPUs (AMD EPYC)."]}